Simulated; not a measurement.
{"formula": "Ba2PdHfO6", "space_group": "Fm-3m", "property": "large polarons", "method": {"name": "r²SCAN, by Fröhlich's model and Feynman's solution of it, from the band masses, the Born charges and the vibrations at Γ", "program": "dft", "known_error": "In our tests on six simple semiconductors and halides, the electrons' coupling lay within 20% of the value that follows from measurements in five (listed by Devreese, arXiv:cond-mat/0004497) and was half of it in CuCl (whose measured phonon we took from memory), and holes, edges of d or f bands and compounds of Pb, Bi or Po weren't tested."}, "notes": ["Spin–orbit coupling is left out. Where an edge is made of the levels of Hf, other than s levels, it can change that carrier's mass severalfold, and the other values change with the mass.", "Masses are in electron masses, at the polar phonons' energy from each band edge, and α is the Fröhlich coupling. The model leaves out short-range forces, which can trap a carrier whatever its α.", "The remaining notes are on the crystal's structure and ground state.", "In our tests on compounds of Rh, Ir, Pd, Pt or Au with oxygen or a halogen, the gap in r²SCAN was typically 30 to 50% narrower than HSE06's, which may itself be too wide."], "values": {"electron_frohlich_coupling": 1.52, "electron_polaron_binding_meV": 100, "electron_polaron_mass_m_e": null, "hole_frohlich_coupling": 3.23, "hole_polaron_binding_meV": 218, "hole_polaron_mass_m_e": null, "mean_longitudinal_polar_phonon_meV": 64}, "structure": {"cell": {"a": 8.168}, "sites": [["Ba", "8c", 0.25, 0.25, 0.25], ["Pd", "4a", 0, 0, 0], ["Hf", "4b", 0.5, 0.5, 0.5], ["O", "24e", 0.2469, 0, 0]], "relaxed_in": "r²SCAN", "starting_structure": "a calculated one from the Alexandria database"}, "ground_state": {"method": "r²SCAN", "program": "dft", "energy_above_hull_meV_per_atom": 25, "magnetic_order": "none"}, "notes_on_the_results": {"notes": ["ε∞ is 6.43 and ε₀ is 23.2, and 1/ε∞ − 1/ε₀, as a mean over directions, is 0.112. The longitudinal polar modes that screen most lie between 33 and 86 meV.", "Electrons, at X: the conductivity mass is 0.49, and α uses ⟨√m⟩² = 0.82. Summed over the polar modes, α is 1.52, and with a mean phonon of 64 meV the length √(ħ/2mω) is 8.5 Å. The polaron is bound by 99.8 meV, and its mass is 0.76. With the band's anisotropy, the coupling adds to the polaron's mass, to first order, as α = 2.18 would in a round band. By direction and band, the masses run from about 0.30 to 490 or more, so one mass stands for them only roughly. The conductivity mass and the polaron's mass are unsure, since they depend on how the band is interpolated and averaged between the calculated directions. The band is no ellipsoid, and by a rough estimate its warping could change the polaron's mass by over a fifth. So the polaron's mass counts as no value. At 0.77 Å⁻¹ from this edge the band is still within 0.01 eV of it, so these carriers' values are rough.", "Holes, at X: the conductivity mass is 4.0, and α uses ⟨√m⟩² = 3.7, over 2 bands. Summed over the polar modes, α is 3.23, and with a mean phonon of 64 meV the length √(ħ/2mω) is 4.0 Å. The polaron is bound by 218 meV, and its mass is 8.8. With the band's anisotropy, the coupling adds to the polaron's mass, to first order, as α = 3.69 would in a round band. The bands' mixing, which is left out, would make the polaron heavier. By direction and band, the masses run from about 1.4 to 18 or more, so one mass stands for them only roughly. So heavy a carrier, with so short a length, may really be a small polaron, which this model doesn't describe. The band is no ellipsoid, and by a rough estimate its warping could change the polaron's mass by over a fifth. So the polaron's mass counts as no value.", "Each band within 0.12 eV of an edge is calculated out to 0.4 Å⁻¹ from it, and interpolated smoothly between the calculated directions. The conductivity mass is from the carriers' mean squared speed in those bands, by Boltzmann's weights. Their kT is set to two fifths of the phonons' energy, so that a parabolic band's current would be carried at that energy.", "For the coupling and the range of masses, a band is taken as a parabola in each direction, which understates α and the polaron's mass where it flattens further out. Where it doesn't reach the phonons' energy, the parabola is fitted where it comes nearest to that, and is rough. In the coupling, a split-off band counts by its Boltzmann factor at 300 K, or is left out if it's over 0.04 eV away and flat in some direction. A polaron's mass is the conductivity mass times the factor that Feynman's whole solution gives for the ellipsoid that best fits its band."]}, "run_times": {"this_property": ["r²SCAN DFPT Γ-point phonons, permittivity and Born charges with their ground state (10 atoms, 5×5×5 k-mesh, 7×7×7 k-mesh for the density and further k-points of its own for the field's response): 55 s on 16 vCPUs (Intel Xeon).", "r²SCAN single point with band energies (10 atoms, 4×4×4 k-mesh, bands at 56 k-points): 14 s on 4 vCPUs (Intel Xeon).", "r²SCAN single point with band energies (10 atoms, 4×4×4 k-mesh, bands at 169 k-points): 38 s on 4 vCPUs (Intel Xeon).", "Together these used 18 vCPU-minutes."]}}